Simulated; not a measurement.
{"formula": "PbYCuTe3", "space_group": "Cmcm", "property": "electric field gradients and quadrupole couplings", "method": {"name": "r²SCAN+rVV10", "program": "dft", "known_error": "In our tests on 74 crystals, 83 quadrupole couplings of various elements lay typically 10% from the measured ones, and within 25% four times in five, though small ones can be far off."}, "notes": ["The gradients are for atoms at rest. Vzz is the tensor's principal value of largest size. A coupling is the size of eQVzz/h, for the isotope's tabulated quadrupole moment Q (Stone, IAEA, INDC(NDS)-0833, 2021). A site's number counts its element's sites in the structure's order.", "Spin–orbit coupling is left out, which can move the gradients at and beside Pb and Te. In our tests it moved some heavy elements' by next to nothing, and Bi's in Bi₂Se₃ by over half.", "We haven't compared a gradient at Pb with measurement, so the known error doesn't cover it.", "The remaining notes are on the crystal's structure and ground state.", "r²SCAN+rVV10 puts Cu's and Ag's filled d levels too high, so such a compound's gap is typically 0.6 to 1.1 eV too narrow, and can close.", "With spin–orbit coupling a gap in r²SCAN+rVV10 is usually too narrow, so it needn't be nearer the real one than the gap without."], "values": {"sites": {"Pb": {"Vzz_1e21_V_per_m2": -10.4, "asymmetry": 0.2}, "Y": {"Vzz_1e21_V_per_m2": -1.98, "asymmetry": 0.1}, "Cu": {"Vzz_1e21_V_per_m2": 0.77, "asymmetry": 0.21, "Vzz_axis": "along a", "isotope": "63Cu", "quadrupole_coupling_size_MHz": 4.12, "highest_NQR_line_MHz": 2.07}, "Te1": {"Vzz_1e21_V_per_m2": -17.5, "asymmetry": 0.04}, "Te2": {"Vzz_1e21_V_per_m2": 5.73, "asymmetry": 0.27}}}, "structure": {"cell": {"a": 4.27, "b": 14.411, "c": 11.209}, "sites": [["Pb", "4c", 0, 0.2386, 0.25], ["Y", "4a", 0, 0, 0], ["Cu", "4c", 0, 0.5299, 0.25], ["Te", "4c", 0, 0.9178, 0.25], ["Te", "8f", 0, 0.3565, 0.5663]], "relaxed_in": "r²SCAN+rVV10", "starting_structure": "a calculated one from the Open Quantum Materials Database"}, "ground_state": {"method": "r²SCAN+rVV10", "program": "dft", "energy_above_hull_meV_per_atom": 22, "magnetic_order": "none"}, "notes_on_the_results": {"notes": ["By Löwdin's projections, Cu's d orbitals hold 9.82 electrons, and dxy + dx²−y² − (dxz + dyz)/2 − dz² is −0.01, with z along the axis of Vzz. These counts move charge from anions to cations, so they compare only between sites with like neighbours, and to about 0.03 electron. A positive imbalance makes Vzz more positive, but uneven p orbitals, which aren't counted, often outweigh it."]}, "run_times": {"this_property": ["r²SCAN+rVV10 single point with electric field gradients (12 atoms, 108 k-points): 43 s on 4 vCPUs (Intel Xeon).", "r²SCAN+rVV10 single point (12 atoms, 108 k-points): 42 s on 4 vCPUs (Intel Xeon).", "Together these used 5.7 vCPU-minutes."]}}